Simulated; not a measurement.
{"formula": "TiN", "space_group": "Fm-3m", "property": "relaxed structure and ground state", "method": {"name": "PBEsol", "program": "dft", "in_general": "The crystal is relaxed with density functional theory in a plane-wave PAW code, using PBEsol, a GGA functional, with spin. DFT starts from a learned potential's guess (PET-MAD or PET-OMat) where that lies near the starting structure, and from the starting structure too where the guess goes far. A few collinear magnetic orders are tried wherever a moment survives, and the relaxation keeps the starting symmetry unless such an order lowers it. All this is at 0 K, for perfectly ordered crystals, without zero-point energy, spin–orbit coupling, a Hubbard U or long-range dispersion forces."}, "values": {"volume_Å3_per_atom": 9.29, "density_g_per_cm3": 5.53, "formation_energy_eV_per_atom": -1.92, "band_gap_eV": 0.0, "magnetic_order": "none"}, "structure": {"cell": {"a": 4.204}, "sites": [["Ti", "4a", 0, 0, 0], ["N", "4b", 0.5, 0.5, 0.5]], "relaxed_in": "PBEsol", "starting_structure": "a measured one from the Crystallography Open Database", "before_relaxation": {"space_group": "Fm-3m", "cell": {"a": 4.238}, "sites": [["Ti", "4a", 0, 0, 0], ["N", "4b", 0.5, 0.5, 0.5]]}}, "measured": ["Measured at an unlisted temperature: a = 4.238 Å (Acta Chemica Scandinavica, 1954; COD 1100036). The relaxed volume is 2.4% smaller."], "notes_on_the_results": {"notes": ["Relaxed TiN: space group Fm-3m, 2 atoms in the primitive cell, 9.29 Å³ per atom, 5.53 g/cm³", "Neighbours: Ti has 6 N at 2.10 Å and 12 Ti at 2.97 Å [TiN₆ octahedron]. N has 6 Ti at 2.10 Å.", "Formation energy: −1.920 eV per atom, from ω-Ti (space group P6/mmm; PBEsol puts this form 14 meV per atom lower than hcp Ti) and N₂ molecules.", "Magnetism: no moments. No lower state came from starting with parallel spins.", "Band gap (PBEsol): none, so it is a metal. The density of states at the Fermi level, averaged over about 0.1 eV, is 0.40 per eV per atom."]}, "run_times": {"this_calculation": ["PBEsol single point, 4 runs (2 atoms): from 1 s (14×14×14 k-mesh, light settings) to 4 s (14×14×14 k-mesh, spin-polarised, light settings) on 4 vCPUs (Intel Xeon), summing to 10 s.", "PBEsol relaxation, 2 runs (2 atoms): 4 s (17×17×17 k-mesh, 5 steps) and 4 s (22×22×22 k-mesh, 3 steps) on 4 vCPUs (Intel Xeon).", "PBEsol single point with band energies (2 atoms, 13×13×13 k-mesh, bands at 332 k-points): 1 s on 4 vCPUs (Intel Xeon).", "Together these used 76 vCPU-seconds."]}}